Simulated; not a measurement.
{"formula": "Ti4Zn2In5", "space_group": "P2/m", "property": "orbital make-up of the electronic states", "method": {"name": "r²SCAN, with Löwdin's projections of the states", "program": "our DFT code", "known_error": "In our tests on 61 crystals, our DFT code and VASP agreed within 0.05 eV on a centre and 1 point on a share nine times in ten, but another choice of orbitals often changes a share by 10 to 60% of itself, and typically moves a centre by 0.1 eV, or by 0.3 for an early metal's d and 0.7 for a metal's p."}, "notes": ["Our DFT code projects the states on free atoms' orbitals, made orthogonal by Löwdin's method, and our own script averages over energy, so counts and shares are approximate.", "A shell's centre is the mean energy of the middle 80% of its filled states, over all its element's atoms, and its marks are the means around their 10% and 90% points. Its count includes its share of the bonds, so a formally empty shell has one too.", "In our tests against measurement (in arXiv:1505.05245 and arXiv:2007.11150), r²SCAN put the d states of Zn and Cd 1.6 to 3.2 eV too high.", "Energies are from the Fermi level, and states are counted down to −17 eV. A shell may have gaps between its marks, so its centre is a mean and needn't be a level. Weight in a distant band can pull a mark far out, and the centre too.", "Densities of states are of both spins, and are converged to about 5%, except beside narrow peaks and in dips. Those at the Fermi level are averaged over about 0.1 eV, so beside a steep edge they take in its tail.", "The rest of the states lies in shells that aren't named, such as most elements' outer s, or in no orbital, as between the atoms. Most metals' empty p shells aren't projected on, so their neighbours' counts and shares take in part of that weight.", "These states are calculated without spin–orbit coupling, which would split In 5p."], "values": {"filled_shells": {"Ti 3d": {"electrons_per_atom": 3.0, "centre_eV": -1.33, "lower_mark_eV": -4.4, "upper_mark_eV": -0.3}, "Zn 3d": {"electrons_per_atom": 9.9, "centre_eV": -7.52, "lower_mark_eV": -7.9, "upper_mark_eV": -7.1}, "In 5s": {"electrons_per_atom": 1.1, "centre_eV": -6.08, "lower_mark_eV": -9.0, "upper_mark_eV": -2.5}, "In 5p": {"electrons_per_atom": 2.4, "centre_eV": -3.22, "lower_mark_eV": -7.4, "upper_mark_eV": -0.8}}, "states_at_the_fermi_level_per_eV_per_atom": 0.31, "mean_states_per_eV_per_atom_in_ranges_from_the_fermi_level": {"−1.5 to 0 eV": 0.72, "−0.3 to 0 eV": 0.38, "0 to 0.3 eV": 0.42, "0 to 1.5 eV": 0.95}, "shares_at_the_fermi_level_percent": {"Ti 3d": 77, "In 5p": 16, "In 5s": 1, "Zn 3d": 1, "the rest": 6}, "states_at_the_fermi_level_per_eV_per_atom_of_its_element": {"Ti 3d": 0.66, "Zn 3d": 0.013, "In 5s": 0.009, "In 5p": 0.11}}, "structure": {"cell": {"a": 7.322, "b": 3.059, "c": 9.194, "beta": 95.35}, "sites": [["Ti", "2m", 0.2595, 0, 0.5625], ["Ti", "2m", 0.3201, 0, 0.1331], ["Zn", "2n", 0.4297, 0.5, 0.3708], ["In", "1b", 0, 0.5, 0], ["In", "2n", 0.0516, 0.5, 0.3237], ["In", "2n", 0.3363, 0.5, 0.8489]], "relaxed_in": "r²SCAN", "starting_structure": "a calculated one from the Alexandria database"}, "ground_state": {"method": "r²SCAN", "program": "our DFT code", "energy_above_hull_meV_per_atom": 44, "magnetic_order": "none"}, "notes_on_the_results": {"notes": ["Within 1.5 eV of the Fermi level the density of states, per eV and atom and averaged over about 0.1 eV, is highest (1.34) at +1.40 eV. Within 1.5 eV of the Fermi level it is lowest (0.28) at −0.05 eV."]}, "run_times": {"this_property": ["Our DFT code, r²SCAN single point with density of states (11 atoms, 240 k-points, 1,323-point k-mesh for the density of states): 41 s on 16 vCPUs (AMD EPYC)."]}}